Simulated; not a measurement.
{"material": "amorphous Hf₇₅Si₁₇La₈ oxide", "family": "amorphous high-κ oxides", "design": {"base": "Hf", "second": "La", "second_percent": 8, "third": "Si", "third_percent": 17, "fourth": null, "fourth_percent": 0, "nitrogen": 0}, "nominal_atomic_percent": {"Hf": 25.34, "La": 2.7, "O": 66.22, "Si": 5.74}, "method": "One cell of this glass, which learned potentials quenched from the melt and DFT then relaxed. One cell's values scatter about the glass's. Springs kept the hot anions from pairing. So fast a quench leaves more disorder than a real glass has, and the composition may really crystallise or unmix. VASP then calculated the cells in r²SCAN+rVV10 at one k-point, without spin. A cell counts as relaxed if no force is over 0.15 eV/Å. A learned potential proposes how the ions follow a strain or a field, and directions in which it slides are pinned. That can leave one cell's modulus a fifth too high. The moduli are Voigt's averages, an upper bound. Neighbours are counted within 1.32 times the cation's usual distance to its three nearest anions, and their means are over the cations. The mean bond length averages each kind of bond's median. The formation energy is from the elements' crystals and molecules, whose runs had their own cutoff and k-meshes, with no correction. The electrons' responses are plain r²SCAN's. The spectrum is of independent electrons on a finer mesh, with the empty bands raised by HSE06's shift. Tauc's line is fitted where α is 30,000 to 200,000 per cm, and no gap is given where it ends well below the cells' lowest transitions. The index is at 633 nm, from ε∞ in a finite field, with that spectrum's dispersion.", "check_against_measurements": {"summary": "Against measurements on dense films and bulk glasses of oxides and oxynitrides, this method's mean error, and its root-mean-square error in a change, were: density 1% low and 5% (45 cases); Young's modulus 18% low and 21% (29 cases); index 1% high and 3% (34 cases); dielectric constant κ 3% low and 37% (76 cases); Tauc gap 13% low and 23% (31 cases, and 1 with no value). Over amorphous materials of all sorts, they were 1% high and 2% for 50 bond lengths, and 1% high and 13% for 53 coordination numbers. No formation energy or thermal conductivity was compared.", "properties": {"density": {"bar": "met", "least_change_taken_as_resolved": "12%"}, "Young's modulus": {"bar": "missed, with an error in a change of 21% (23% among films), against a bar of 11% and 64% for predicting no change", "least_change_taken_as_resolved": "26%"}, "refractive index": {"bar": "missed, with an error in a change of 4.1% among films, against a bar of 3.5% and 19% for predicting no change", "least_change_taken_as_resolved": "7%"}, "dielectric constant κ": {"bar": "missed, with an error in a change of 37% (45% among films), against a bar of 15% and 90% for predicting no change", "least_change_taken_as_resolved": "57%"}, "Tauc gap": {"bar": "missed, with an error in a change of 23%, against a bar of 9% and 39% for predicting no change", "least_change_taken_as_resolved": "26%"}, "mean bond length": {"bar": "missed, with an error in a change of 2.7% among films, against a bar of 2% and 22% for predicting no change", "least_change_taken_as_resolved": "4%"}, "mean coordination number": {"bar": "missed, with an error in a change of 13% (15% among films), against a bar of 10% and 69% for predicting no change", "least_change_taken_as_resolved": "17%"}}}, "atoms_in_the_cell": {"Hf": 25, "La": 2, "O": 65, "Si": 6}, "density_g_per_cm3": 7.978, "youngs_modulus_gpa": 128.225, "mean_coordination": 5.939, "mean_bond_length_angstrom": 2.072, "formation_energy_ev_per_atom": -3.599, "static_dielectric_constant": 15.782, "refractive_index": 1.986, "tauc_gap_ev": 5.665, "bulk_modulus_gpa": 114.174, "shear_modulus_gpa": 48.836, "electronic_dielectric_constant": 3.844, "hse06_gap_between_levels_at_gamma_ev": 5.557, "failures": [], "structure_from_the_learned_potential": {"cubic_cell_side_angstrom": 10.768, "positions_angstrom": {"Hf": [[3.773, 5.06, 8.268], [5.542, 6.035, 5.605], [0.414, 5.78, 8.053], [9.024, 10.282, 7.487], [5.347, 10.418, 5.673], [9.08, 7.446, 10.008], [9.67, 1.553, 2.221], [5.868, 2.23, 8.104], [6.298, 1.196, 2.345], [1.079, 3.143, 4.24], [0.506, 0.796, 10.339], [0.331, 6.801, 2.892], [3.802, 9.774, 8.939], [7.715, 0.232, 10.476], [6.356, 7.907, 8.236], [8.852, 7.281, 5.633], [9.004, 9.052, 2.055], [5.357, 7.27, 0.558], [8.392, 4.17, 7.002], [8.177, 1.529, 5.144], [4.125, 1.941, 0.213], [3.622, 8.335, 3.692], [4.764, 2.838, 5.098], [8.517, 4.418, 3.702], [2.816, 5.239, 0.447]], "La": [[8.75, 3.962, 10.707], [0.817, 10.003, 4.891]], "O": [[9.924, 5.603, 9.752], [4.783, 4.234, 6.541], [8.379, 9.165, 0.104], [9.267, 3.388, 5.3], [4.003, 8.024, 1.73], [4.787, 5.454, 1.524], [4.097, 1.209, 2.357], [8.242, 8.633, 8.371], [1.326, 1.507, 2.972], [6.939, 2.75, 6.36], [5.662, 2.995, 1.425], [2.589, 8.548, 7.797], [9.83, 0.826, 4.178], [10.292, 10.645, 1.275], [9.672, 7.239, 1.24], [2.205, 5.322, 6.889], [9.525, 6.147, 4.006], [5.971, 1.277, 4.39], [6.853, 7.594, 6.222], [1.013, 2.199, 5.99], [1.945, 5.112, 9.355], [9.544, 0.212, 9.404], [3.571, 6.597, 5.195], [6.817, 8.095, 1.744], [0.533, 6.873, 6.246], [5.181, 8.694, 9.865], [5.231, 9.487, 7.494], [7.383, 4.882, 1.996], [9.539, 9.062, 5.917], [5.796, 0.521, 0.49], [4.689, 1.374, 6.58], [9.472, 1.497, 6.979], [4.602, 3.421, 9.238], [7.458, 10.664, 6.105], [3.034, 3.041, 4.35], [10.207, 3.598, 2.867], [5.112, 6.442, 7.585], [7.469, 3.592, 8.715], [2.396, 0.766, 0.652], [2.433, 9.934, 2.929], [0.385, 10.046, 7.402], [5.553, 7.122, 3.852], [7.864, 2.434, 3.268], [2.899, 3.368, 0.793], [8.028, 8.314, 3.879], [5.605, 9.588, 3.675], [10.391, 3.839, 7.655], [3.558, 9.662, 5.248], [1.73, 9.88, 9.65], [0.914, 1.807, 8.648], [10.588, 8.723, 3.201], [9.081, 6.073, 7.308], [5.608, 4.269, 3.828], [0.179, 7.789, 8.887], [7.49, 5.265, 5.399], [8.069, 1.864, 0.795], [4.187, 0.922, 9.189], [4.148, 6.199, 9.971], [10.542, 2.407, 0.488], [1.746, 7.613, 4.195], [7.026, 0.729, 8.693], [1.285, 5.192, 4.336], [7.882, 10.727, 2.376], [1.513, 6.136, 1.516], [7.127, 6.799, 9.906]], "Si": [[1.92, 6.279, 5.452], [0.136, 2.28, 7.342], [6.532, 8.297, 3.318], [5.814, 4.421, 2.201], [1.152, 9.011, 8.375], [2.561, 0.635, 2.292]]}}, "structure_relaxed_by_dft": {"cubic_cell_side_angstrom": 10.738, "positions_angstrom": {"Hf": [[3.761, 5.051, 8.251], [5.531, 6.009, 5.591], [0.412, 5.756, 8.04], [8.99, 10.264, 7.467], [5.341, 10.384, 5.654], [9.056, 7.414, 9.971], [9.631, 1.552, 2.203], [5.841, 2.224, 8.077], [6.273, 1.193, 2.33], [1.031, 3.131, 4.224], [0.506, 0.783, 10.315], [0.329, 6.795, 2.887], [3.797, 9.746, 8.919], [7.676, 0.212, 10.434], [6.336, 7.882, 8.202], [8.86, 7.264, 5.626], [8.982, 9.02, 2.053], [5.365, 7.25, 0.548], [8.381, 4.141, 6.985], [8.137, 1.525, 5.115], [4.112, 1.959, 0.197], [3.617, 8.302, 3.678], [4.73, 2.824, 5.083], [8.478, 4.42, 3.694], [2.811, 5.233, 0.453]], "La": [[8.693, 3.96, 10.698], [0.845, 10.024, 4.886]], "O": [[9.903, 5.568, 9.738], [4.776, 4.202, 6.547], [8.37, 9.131, 0.098], [9.266, 3.375, 5.266], [4.014, 8.017, 1.72], [4.758, 5.447, 1.518], [4.09, 1.224, 2.374], [8.22, 8.612, 8.349], [1.318, 1.501, 2.962], [6.921, 2.738, 6.332], [5.646, 2.998, 1.403], [2.587, 8.495, 7.777], [9.806, 0.847, 4.162], [10.268, 10.607, 1.27], [9.651, 7.205, 1.244], [2.199, 5.326, 6.867], [9.497, 6.129, 3.996], [5.956, 1.274, 4.375], [6.839, 7.573, 6.203], [1.015, 2.142, 5.961], [1.942, 5.101, 9.33], [9.514, 0.214, 9.383], [3.565, 6.55, 5.151], [6.822, 8.071, 1.741], [0.488, 6.834, 6.221], [5.188, 8.679, 9.841], [5.207, 9.453, 7.469], [7.348, 4.895, 1.987], [9.525, 9.056, 5.9], [5.761, 0.52, 0.476], [4.669, 1.365, 6.555], [9.431, 1.51, 6.968], [4.59, 3.416, 9.24], [7.433, 10.623, 6.076], [2.99, 3.042, 4.356], [10.156, 3.6, 2.827], [5.088, 6.429, 7.556], [7.448, 3.567, 8.696], [2.402, 0.767, 0.642], [2.435, 9.904, 2.918], [0.393, 10.029, 7.391], [5.549, 7.089, 3.841], [7.825, 2.44, 3.25], [2.883, 3.365, 0.825], [8.017, 8.283, 3.883], [5.594, 9.558, 3.666], [10.383, 3.824, 7.613], [3.545, 9.639, 5.233], [1.727, 9.839, 9.637], [0.931, 1.795, 8.627], [10.563, 8.71, 3.205], [9.033, 6.051, 7.321], [5.586, 4.252, 3.821], [0.169, 7.763, 8.866], [7.475, 5.238, 5.39], [8.028, 1.843, 0.786], [4.191, 0.929, 9.14], [4.143, 6.193, 9.937], [10.5, 2.397, 0.478], [1.738, 7.602, 4.212], [7.015, 0.707, 8.634], [1.258, 5.175, 4.314], [7.859, 10.696, 2.374], [1.542, 6.166, 1.523], [7.102, 6.765, 9.879]], "Si": [[1.903, 6.261, 5.429], [0.149, 2.26, 7.319], [6.524, 8.268, 3.315], [5.784, 4.415, 2.195], [1.153, 8.978, 8.354], [2.562, 0.639, 2.283]]}}, "run_times": ["melt and quench on the learned potential PET-MAD-S 1.6 (with VASP's single points, to correct its pressure), 6 runs (98 to 100 atoms): 8,262 to 12,620 s each on 4 vCPUs (AMD EPYC).", "r²SCAN+rVV10 relaxation in VASP, 6 runs (98 to 100 atoms): 556 to 9,667 s each on 16 vCPUs (AMD EPYC).", "r²SCAN response to a field in VASP, 4 runs (98 to 100 atoms): 1,251 to 2,373 s each on 16 vCPUs (AMD EPYC, Intel Xeon).", "r²SCAN+rVV10 force constants in VASP, 4 runs (98 to 100 atoms): 762 to 912 s each on 16 vCPUs (AMD EPYC).", "r²SCAN+rVV10 elastic constants in VASP, 6 runs (98 to 100 atoms): 987 to 1,738 s each on 16 vCPUs (AMD EPYC, Intel Xeon).", "HSE06 levels in VASP, 4 runs (98 to 100 atoms): 201 to 337 s each on 16 vCPUs (AMD EPYC, Intel Xeon).", "r²SCAN optical spectrum in VASP, 4 runs (98 to 100 atoms): 636 to 1,191 s each on 16 vCPUs (AMD EPYC, Intel Xeon)."]}